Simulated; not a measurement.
{"formula": "Sc4AuC2", "space_group": "Cmcm", "property": "Bader charges", "method": {"name": "r²SCAN, with Bader's analysis of the density", "program": "our DFT code", "known_error": "In our tests on over 100 crystals, our DFT code's and VASP's mean charges of an element differed by 0.01 e in the median, and by about 0.3 e at most, in perchlorates, where our DFT code's match a calculation with all the electrons."}, "notes": ["Sites are numbered by element in the order of the structure's list, and are given only where an element's atoms differ by 0.05 e or more.", "A Bader charge is not an oxidation state: in a salt it's usually smaller, and in an alloy it also counts how the atoms share the space.", "Our own script averages the atoms' charges, and gives any maximum of the density on a bond between two like atoms of a non-metal or metalloid to those atoms.", "Electrons between the atoms, as in an electride, count as an atom's unless the density has a maximum there.", "The values leave out spin–orbit coupling.", "The remaining notes are on the crystal's structure and ground state.", "r²SCAN can give a metal moments that are too large, or that the real one lacks, and can choose the wrong order."], "values": {"mean_charges_e": {"Sc": 1.61, "Au": -1.97, "C": -2.24}, "charges_of_unlike_sites_e": {"Sc1": 1.75, "Sc2": 1.47, "Sc3": 1.61}, "mean_basin_volumes_Å3": {"Sc": 11.3, "Au": 33.0, "C": 19.1}}, "structure": {"cell": {"a": 3.419, "b": 11.3, "c": 12.037}, "sites": [["Sc", "4a", 0, 0, 0], ["Sc", "4c", 0, 0.4236, 0.25], ["Sc", "8f", 0, 0.2613, 0.6012], ["Au", "4c", 0, 0.1136, 0.25], ["C", "8f", 0, 0.3652, 0.0618]], "relaxed_in": "r²SCAN", "starting_structure": "a calculated one from the Alexandria database"}, "ground_state": {"method": "r²SCAN", "program": "our DFT code", "energy_above_hull_meV_per_atom": 72, "magnetic_order": "antiferromagnetic"}, "run_times": {"this_property": ["Our DFT code, r²SCAN single point with Bader charges (28 atoms, 240 k-points, spin-polarised): 2.3 min on 16 vCPUs (AMD EPYC)."]}}